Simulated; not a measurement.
{"formula": "C7H15ClN2O4", "space_group": "P1", "property": "band gap under pressure", "method": {"name": "r²SCAN+rVV10, from cells of slightly less and more volume with the shape and atoms relaxed, at 0 K", "program": "dft", "known_error": "In our tests of r²SCAN on nine mostly stiff crystals without moments, the gap's dE/d ln V was on average 1.0 eV from the measured one and its dE/dP 7 meV per GPa, though a soft crystal's error per GPa can be many times that."}, "notes": ["Its molecules, chains or layers are only weakly bound to one another, so the modulus, and any slope per GPa, is rough.", "The remaining notes are on the crystal's structure and ground state.", "In a crystal of molecules, the gap in r²SCAN+rVV10 was typically 35 to 45% narrower than by G₀W₀ in our tests."], "caution": "The crystal's structure or ground state is in some doubt; see the notes after the results.", "structure": {"cell": {"a": 6.666, "b": 8.561, "c": 8.5, "alpha": 78.76, "beta": 84.92, "gamma": 81.86}, "sites": [["C", "1a", 0, 0, 0], ["C", "1a", 0.0147, 0.1749, 0.1984], ["C", "1a", 0.0719, 0.687, 0.7652], ["C", "1a", 0.0692, 0.0207, 0.3166], ["C", "1a", 0.195, 0.6404, 0.6171], ["C", "1a", 0.271, 0.3714, 0.8063], ["C", "1a", 0.3514, 0.492, 0.6665], ["C", "1a", 0.6133, 0.0554, 0.1954], ["C", "1a", 0.704, 0.1779, 0.0612], ["C", "1a", 0.7651, 0.9061, 0.245], ["C", "1a", 0.8973, 0.5229, 0.5536], ["C", "1a", 0.8965, 0.8588, 0.1014], ["C", "1a", 0.9566, 0.3675, 0.6688], ["C", "1a", 0.968, 0.5483, 0.8683], ["H", "1a", 0.0687, 0.2852, 0.6136], ["H", "1a", 0.13, 0.0468, 0.4223], ["H", "1a", 0.155, 0.2296, 0.1658], ["H", "1a", 0.1773, 0.7254, 0.8367], ["H", "1a", 0.1649, 0.977, 0.0042], ["H", "1a", 0.147, 0.5764, 0.4055], ["H", "1a", 0.1859, 0.9407, 0.2636], ["H", "1a", 0.2797, 0.7392, 0.5612], ["H", "1a", 0.3152, 0.3917, 0.9205], ["H", "1a", 0.3226, 0.2476, 0.7949], ["H", "1a", 0.4017, 0.4358, 0.5624], ["H", "1a", 0.4833, 0.5335, 0.705], ["H", "1a", 0.4842, 0.0151, 0.1515], ["H", "1a", 0.5571, 0.1093, 0.3001], ["H", "1a", 0.6522, 0.3002, 0.0782], ["H", "1a", 0.6577, 0.1642, 0.9452], ["H", "1a", 0.6824, 0.807, 0.3027], ["H", "1a", 0.7753, 0.5959, 0.6104], ["H", "1a", 0.8034, 0.5678, 0.8635], ["H", "1a", 0.7945, 0.8182, 0.0285], ["H", "1a", 0.8217, 0.3073, 0.7072], ["H", "1a", 0.834, 0.494, 0.4503], ["H", "1a", 0.8057, 0.9794, 0.4579], ["H", "1a", 0.9077, 0.2604, 0.254], ["H", "1a", 0.9571, 0.7893, 0.7291], ["H", "1a", 0.9587, 0.807, 0.4274], ["H", "1a", 0.9667, 0.0147, 0.8739], ["H", "1a", 1.0016, 0.5319, 0.9943], ["H", "1a", 0.9976, 0.2956, 0.9143], ["H", "1a", 1.0101, 0.757, 0.1418], ["O", "1a", 0.3215, 0.4537, 0.2333], ["O", "1a", 0.3117, 0.0416, 0.635], ["O", "1a", 0.3843, 0.7207, 0.223], ["O", "1a", 0.4701, 0.5971, -0.0049], ["O", "1a", 0.5119, 0.9588, 0.8596], ["O", "1a", 0.5819, 0.8296, 0.634], ["O", "1a", 0.6601, 0.5133, 0.2258], ["O", "1a", 0.6541, 0.0953, 0.6146], ["N", "1a", 0.0447, 0.3916, 0.8179], ["N", "1a", 0.0601, 0.6214, 0.4949], ["N", "1a", 0.8961, 0.9281, 0.3727], ["N", "1a", 0.9275, 0.1549, 0.0504], ["Cl", "1a", 0.4597, 0.5716, 0.1686], ["Cl", "1a", 0.5135, 0.9804, 0.6872]], "relaxed_in": "r²SCAN+rVV10", "starting_structure": "a measured one from the Crystallography Open Database"}, "values": {"gap_slope_with_pressure_meV_per_GPa": 61.1, "gap_slope_with_log_volume_eV": -1.06, "least_direct_gap_slope_with_log_volume_eV": -1.26, "hydrostatic_bulk_modulus_GPa": 17.3}, "ground_state": {"method": "r²SCAN+rVV10", "program": "dft", "energy_above_hull_meV_per_atom": 457, "band_gap_eV": 5.22, "magnetic_order": "none"}, "notes_on_the_results": {"notes": ["With 2% less and more volume (steps of 0.02 in ln V), and the shape and atoms relaxed, the pressure changes by +0.37 and −0.32 GPa, which is a bulk modulus of 17.3 GPa. Each 1% of volume changes a by 0.31%, b by 0.34% and c by 0.39%, and the angles too.", "The r²SCAN+rVV10 gap changes by +22 meV when squeezed and by −21 meV when stretched, so dE/d ln V is −1.06 eV and dE/dP is 61.1 meV per GPa.", "The least direct gap changes by +26 meV when squeezed and by −25 meV when stretched, so its dE/d ln V is −1.26 eV and its dE/dP is 72.9 meV per GPa.", "The remaining notes are on the crystal's structure and ground state.", "The crystal's relaxation moved far from the starting structure.", "Its volume ends 6% smaller than in the measured structure from which it began. The calculation leaves out thermal and zero-point expansion."]}, "run_times": {"this_property": ["r²SCAN+rVV10 relaxation in a fixed cell, 11 runs (58 atoms, 90 k-points): from 59 s (1 step) to 4.4 min (9 steps) on 16 vCPUs (Intel Xeon), summing to 30 min.", "r²SCAN+rVV10 single point with band energies, 3 runs (58 atoms, 24 k-points, bands at 80 k-points): 51 to 86 s each on 16 vCPUs (Intel Xeon), summing to 3.6 min.", "Together these used 8.9 vCPU-hours."]}}